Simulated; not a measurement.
{"material": "amorphous SiO₂/largely crystalline HfO₂ with an oxide layer of 50% Nb and 50% Ta", "family": "dipole layers between amorphous silica and largely crystalline hafnia", "design": {"dopant": "Nb", "codopant": "Ta", "share": 50}, "added_cations_1e14_per_cm2": {"Nb": 3.63, "Ta": 3.63}, "method": "Learned potentials made this structure. NEP89 quenched the two films, and PET-MAD relaxed them, and then, with every mass set to 25 u, melted the middle of the stack at 5000 K, held it at 3200 K for 4.5 ps, cooled it to 1400 K in 9 ps and then to 100 K, and relaxed it. r²SCAN at 500 eV (PAW, Γ point, dipole correction) then relaxed it for up to 12 steps, towards 0.12 eV/Å. Atoms tagged 0 stayed where the potentials put them, and those tagged 2 moved as one body. The undoped stacks' and crystalline oxides' values were calculated beforehand in the DFT code, with the same PAW files. A threshold shift is the vacuum step of a blank, which is the same stack with a layer of HfO₂, less this stack's.", "check_against_measurements": "This method missed its check: for six elements, differences between mean shifts were 0.32 V off, where 0.25 was allowed and predicting no change gives 0.44. That supports a large change's direction, and not its size. The other quantities are unchecked. No measured shift was compared for Nb.", "limits": "There is no silicon channel, gate metal or fixed charge, and the layer was put at the interface by hand. The potentials have no explicit long-range electrostatics. PET-MAD's energies favour large dipoles more than r²SCAN's do, so it probably exaggerates differences between layers. The slab's free faces can set its gap. The melt's height is fixed by an assumed volume for each oxide, which the added thickness mostly repeats.", "note": "This is one small glass. Its step scatters from glass to glass by 0.6 to 1.2 V, depending on the layer, so only the mean of many is a prediction. A state's shares are as the DFT code divides it among the atoms, and another division would give other shares.", "zero_of_the_shifts": "The blank only adds HfO₂ to HfO₂, which should shift nothing, yet its vacuum step lies 0.26 ± 0.05 V from that of the stack with no layer, for an unknown cause. So the zero of these shifts is unsure by about that much, and those from the blank were mostly more negative than the measured ones. This layer's mean shift is negative from the blank and positive from the stack with no layer, so the calculation doesn't show which way it moves a threshold.", "threshold_shift_of_all_cells_V": {"mean": -0.201, "standard_error": 0.067, "cells": 128, "mean_from_the_stack_with_no_layer": 0.063}, "r2SCAN": {"vacuum_step_hafnia_less_silica_eV": -0.89, "slab_gap_eV": 2.966, "highest_filled_state_shares": {"O": 0.94, "Si": 0.0, "Hf": 0.06, "Ta": 0.0, "Nb": 0.0}, "lowest_empty_state_shares": {"O": 0.32, "Si": 0.0, "Hf": 0.01, "Ta": 0.08, "Nb": 0.59}, "threshold_shift_V": -0.377, "largest_force_left_eV_per_angstrom": 0.074, "dopants": {"Nb": {"effective_coordination_number": 4.45, "oxygen_bond_angstrom": 1.89, "share_of_its_oxygens_on_Si": 0.29, "share_of_its_oxygens_on_Hf": 0.35}, "Ta": {"effective_coordination_number": 5.13, "oxygen_bond_angstrom": 1.942, "share_of_its_oxygens_on_Si": 0.45, "share_of_its_oxygens_on_Hf": 0.32}}, "Si_O_Si_bridges": 40, "oxygens_on_one_Si": 16, "O_O_bonds": 0}, "structure_from_the_learned_potentials": {"cell_angstrom": [10.5, 10.5, 30.0], "elements": "O O Si O O O O O O Si Si O Si Si Si O O O Si O O O Si O O O Si Si O O Si O O O Si O Si O O Si O O O O O Si O Si O Si Si O O Si Si Si O O O O O Si O O O O Si Si O O O O Hf O O Hf Hf O O Hf O O O Hf O O O O O O O O O Hf O O O Hf Hf O O Hf O Hf O O Hf O Hf O Hf O O O Hf O Hf Hf O O O O O Hf Hf O Hf Hf Hf Hf O O O O O O Hf O O O O Hf O O Ta O O O O O O O Nb O O O O O O O Ta Ta O O Nb O Nb O O Nb Ta O", "tags": "0111101110000010111110111110000101101110001000100110001101101110110101012112212111112221121122221122211112222121211112222211211211111122112222221111111111111111111111111111", "positions_angstrom": [[4.499, 5.243, 8.156], [1.725, 2.612, 10.057], [4.506, 4.045, 12.279], [9.15, 6.528, 13.654], [8.924, 7.04, 16.729], [5.368, 9.921, 7.985], [7.251, 8.108, 18.836], [8.652, 0.424, 9.99], [8.798, 6.255, 11.125], [0.792, 3.009, 8.806], [7.914, 2.068, 6.532], [8.447, 5.785, 8.665], [2.76, 0.124, 5.791], [0.438, 2.083, 6.021], [7.946, 6.733, 9.819], [2.792, 8.955, 5.378], [0.288, 4.796, 12.314], [8.266, 8.28, 9.405], [9.95, 6.194, 12.264], [7.596, 2.484, 11.158], [0.005, 9.158, 10.474], [0.823, 3.657, 5.637], [3.993, 8.398, 10.916], [5.848, 1.021, 9.985], [5.475, 8.635, 11.555], [9.659, 4.238, 16.906], [1.261, 1.793, 11.419], [3.788, 9.513, 8.179], [1.086, 4.467, 8.087], [6.609, 2.054, 5.527], [2.963, 7.455, 6.209], [6.355, 6.501, 9.825], [4.731, 3.863, 5.901], [4.952, 2.485, 12.022], [4.896, 5.808, 9.684], [4.02, 1.155, 5.373], [1.553, 4.089, 13.082], [0.546, 7.347, 12.207], [8.106, 9.021, 11.797], [8.201, 5.135, 7.208], [9.337, 1.757, 5.778], [6.716, 5.608, 6.639], [10.152, 1.831, 11.578], [8.079, 3.522, 7.236], [2.84, 0.066, 7.411], [6.01, 0.874, 8.401], [4.9, 4.664, 10.832], [5.057, 2.26, 6.059], [9.622, 5.495, 6.438], [8.997, 1.957, 10.476], [6.203, 1.641, 11.433], [3.342, 8.028, 7.686], [1.396, 0.926, 5.331], [5.08, 5.308, 6.626], [7.575, 7.061, 17.651], [10.409, 9.996, 14.525], [7.493, 1.018, 7.722], [1.893, 0.335, 11.421], [3.011, 4.634, 12.605], [1.676, 6.366, 6.226], [3.877, 6.95, 10.199], [6.652, 9.303, 12.423], [9.711, 2.93, 9.379], [4.261, 6.503, 5.828], [3.608, 9.494, 9.784], [6.615, 7.616, 16.385], [0.707, 5.04, 6.575], [8.904, 9.387, 10.401], [0.707, 1.94, 7.603], [1.743, 2.529, 12.752], [5.08, 1.998, 7.672], [1.346, 9.175, 14.477], [9.07, 4.818, 23.13], [2.086, 10.358, 20.992], [10.248, 10.163, 12.943], [3.819, 2.231, 24.235], [7.319, 2.232, 24.237], [5.612, 2.442, 20.636], [5.568, 6.18, 24.61], [2.128, 9.214, 19.181], [0.491, 0.008, 18.915], [5.684, 7.679, 20.812], [9.141, 7.641, 20.622], [0.57, 1.186, 17.269], [0.315, 8.954, 22.854], [9.071, 3.376, 24.659], [3.818, 8.954, 22.851], [5.291, 1.889, 17.198], [9.026, 0.059, 21.052], [3.822, 6.232, 22.652], [1.589, 7.752, 17.785], [2.09, 4.602, 17.283], [7.313, 8.952, 22.852], [9.063, 10.066, 23.137], [7.316, 6.234, 22.652], [9.064, 0.932, 24.61], [2.07, 5.169, 21.04], [0.219, 6.519, 20.626], [5.566, 10.07, 23.14], [7.323, 3.703, 22.844], [2.068, 3.373, 24.653], [0.238, 1.216, 20.562], [5.538, 10.415, 21.015], [5.423, 3.979, 19.132], [8.943, 5.057, 20.884], [0.319, 6.234, 22.65], [5.571, 4.82, 23.128], [5.567, 0.935, 24.616], [0.315, 7.477, 24.24], [2.361, 2.035, 16.791], [3.817, 7.478, 24.24], [0.011, 0.792, 15.408], [9.062, 8.622, 24.664], [5.725, 5.12, 20.836], [9.177, 3.93, 18.964], [1.87, 7.679, 20.523], [7.436, 6.617, 20.574], [0.317, 2.23, 24.234], [2.066, 6.178, 24.606], [3.821, 3.702, 22.842], [2.067, 0.931, 24.607], [0.314, 0.983, 22.65], [0.987, 6.729, 15.461], [7.39, 1.357, 20.552], [7.313, 7.478, 24.241], [9.092, 2.487, 20.445], [2.081, 4.045, 19.339], [2.066, 10.065, 23.135], [5.628, 9.23, 19.408], [3.818, 6.671, 20.563], [3.8, 5.368, 19.122], [7.235, 2.762, 15.659], [7.561, 5.698, 18.592], [0.28, 5.294, 19.058], [3.824, 0.983, 22.653], [2.066, 8.621, 24.663], [3.758, 1.461, 20.624], [3.736, 2.879, 19.078], [7.314, 0.984, 22.653], [0.319, 3.703, 22.84], [5.564, 8.624, 24.669], [2.07, 4.817, 23.128], [9.067, 6.18, 24.608], [5.569, 3.378, 24.655], [1.113, 9.169, 12.027], [5.432, 4.595, 17.005], [3.908, 8.211, 19.199], [6.929, 0.371, 18.824], [4.275, 0.171, 15.24], [2.926, 8.514, 12.107], [1.972, 2.448, 20.804], [5.269, 4.357, 13.692], [6.182, 4.26, 15.39], [6.659, 8.562, 13.944], [6.968, 10.479, 15.953], [7.341, 5.606, 15.061], [5.049, 9.557, 17.382], [3.643, 0.277, 18.96], [1.197, 4.132, 14.656], [9.074, 1.528, 17.484], [3.761, 0.863, 17.02], [8.177, 7.426, 14.963], [0.481, 2.695, 18.783], [6.429, 0.408, 12.494], [5.447, 9.25, 15.623], [2.133, 10.008, 16.975], [0.709, 5.001, 16.247], [7.265, 3.032, 18.667], [9.225, 8.991, 14.999], [2.078, 8.168, 16.038], [7.272, 1.425, 17.139], [3.865, 7.952, 15.563]]}, "structure_after_r2SCAN": {"cell_angstrom": [10.5, 10.5, 30.0], "elements": "O O Si O O O O O O Si Si O Si Si Si O O O Si O O O Si O O O Si Si O O Si O O O Si O Si O O Si O O O O O Si O Si O Si Si O O Si Si Si O O O O O Si O O O O Si Si O O O O Hf O O Hf Hf O O Hf O O O Hf O O O O O O O O O Hf O O O Hf Hf O O Hf O Hf O O Hf O Hf O Hf O O O Hf O Hf Hf O O O O O Hf Hf O Hf Hf Hf Hf O O O O O O Hf O O O O Hf O O Ta O O O O O O O Nb O O O O O O O Ta Ta O O Nb O Nb O O Nb Ta O", "tags": "0111101110000010111110111110000101101110001000100110001101101110110101012112212111112221121122221122211112222121211112222211211211111122112222221111111111111111111111111111", "positions_angstrom": [[4.499, 5.243, 8.156], [1.733, 2.682, 10.061], [4.548, 4.125, 12.225], [9.258, 6.583, 13.73], [8.896, 7.229, 16.669], [5.368, 9.921, 7.985], [7.444, 8.702, 18.743], [8.655, 0.499, 9.954], [8.739, 6.362, 11.156], [0.792, 3.009, 8.806], [7.914, 2.068, 6.532], [8.447, 5.785, 8.665], [2.76, 0.124, 5.791], [0.438, 2.083, 6.021], [7.963, 6.798, 9.78], [2.792, 8.955, 5.378], [0.293, 4.918, 12.22], [8.342, 8.331, 9.367], [9.936, 6.306, 12.266], [7.611, 2.554, 11.137], [0.06, 9.31, 10.356], [0.823, 3.657, 5.637], [4.044, 8.422, 10.928], [5.868, 1.039, 9.978], [5.526, 8.703, 11.551], [9.903, 4.643, 16.885], [1.283, 1.886, 11.437], [3.788, 9.513, 8.179], [1.086, 4.467, 8.087], [6.609, 2.054, 5.527], [2.963, 7.455, 6.209], [6.362, 6.666, 9.687], [4.731, 3.863, 5.901], [4.951, 2.561, 11.947], [4.952, 5.863, 9.661], [4.02, 1.155, 5.373], [1.609, 4.263, 12.947], [0.504, 7.489, 12.144], [8.165, 9.147, 11.765], [8.201, 5.135, 7.208], [9.337, 1.757, 5.778], [6.716, 5.608, 6.639], [10.168, 1.853, 11.57], [8.079, 3.522, 7.236], [2.84, 0.066, 7.411], [6.01, 0.874, 8.401], [5.131, 4.766, 10.842], [5.057, 2.26, 6.059], [9.622, 5.495, 6.438], [9.01, 2.012, 10.475], [6.213, 1.725, 11.397], [3.342, 8.028, 7.686], [1.396, 0.926, 5.331], [5.08, 5.308, 6.626], [7.611, 7.541, 17.638], [10.529, 10.155, 14.582], [7.493, 1.018, 7.722], [1.983, 0.459, 11.402], [3.024, 4.713, 12.293], [1.676, 6.366, 6.226], [3.912, 6.963, 10.232], [6.701, 9.427, 12.391], [9.72, 2.969, 9.372], [4.261, 6.503, 5.828], [3.602, 9.49, 9.785], [6.683, 8.044, 16.374], [0.707, 5.04, 6.575], [8.944, 9.469, 10.346], [0.707, 1.94, 7.603], [1.702, 2.665, 12.772], [5.08, 1.998, 7.672], [1.482, 9.426, 14.729], [9.272, 5.577, 23.097], [2.298, 11.081, 20.96], [10.468, 10.228, 12.972], [4.02, 2.99, 24.202], [7.52, 2.991, 24.204], [5.839, 3.166, 20.648], [5.769, 6.94, 24.577], [2.339, 9.853, 19.244], [0.674, 0.571, 18.916], [5.916, 8.391, 20.792], [9.388, 8.314, 20.519], [0.702, 1.627, 17.218], [0.516, 9.714, 22.821], [9.273, 4.135, 24.626], [4.02, 9.713, 22.818], [5.445, 2.456, 16.844], [9.214, 0.762, 20.996], [4.024, 6.991, 22.618], [1.633, 8.303, 17.999], [2.338, 5.051, 17.238], [7.514, 9.712, 22.819], [9.265, 10.826, 23.104], [7.518, 6.993, 22.618], [9.266, 1.691, 24.576], [2.295, 5.857, 20.99], [0.462, 7.172, 20.556], [5.768, 10.829, 23.107], [7.524, 4.463, 22.81], [2.269, 4.132, 24.62], [0.459, 1.872, 20.511], [5.728, 11.125, 20.963], [5.682, 4.673, 19.151], [9.152, 5.767, 20.862], [0.52, 6.994, 22.617], [5.773, 5.579, 23.095], [5.769, 1.694, 24.583], [0.517, 8.236, 24.207], [2.479, 2.482, 16.648], [4.019, 8.237, 24.207], [0.06, 0.983, 15.436], [9.264, 9.381, 24.631], [5.871, 5.851, 20.863], [9.402, 4.502, 18.936], [2.109, 8.368, 20.617], [7.673, 7.322, 20.564], [0.518, 2.99, 24.201], [2.268, 6.937, 24.573], [4.022, 4.461, 22.808], [2.268, 1.691, 24.574], [0.516, 1.742, 22.617], [1.121, 7.112, 15.679], [7.59, 2.05, 20.481], [7.515, 8.237, 24.208], [9.322, 3.174, 20.454], [2.322, 4.656, 19.306], [2.268, 10.824, 23.102], [5.83, 9.88, 19.376], [4.049, 7.316, 20.542], [4.011, 6.008, 19.089], [7.531, 3.34, 15.641], [7.549, 6.244, 18.66], [0.501, 5.828, 19.05], [4.026, 1.742, 22.62], [2.268, 9.38, 24.63], [4.01, 2.143, 20.566], [4.016, 3.509, 18.993], [7.516, 1.743, 22.62], [0.52, 4.462, 22.806], [5.765, 9.384, 24.636], [2.272, 5.576, 23.095], [9.269, 6.939, 24.575], [5.771, 4.137, 24.622], [1.175, 9.273, 11.891], [5.619, 5.116, 17.009], [4.111, 8.846, 19.174], [7.051, 1.018, 18.762], [4.395, 0.57, 15.174], [2.96, 8.572, 12.107], [2.216, 3.136, 20.75], [5.127, 4.369, 13.731], [6.159, 4.559, 15.379], [6.723, 8.825, 13.943], [7.148, 10.947, 15.887], [7.022, 6.043, 14.752], [5.247, 10.138, 17.348], [3.874, 0.921, 18.907], [1.468, 4.529, 14.523], [9.232, 1.998, 17.44], [3.926, 1.378, 16.93], [8.206, 7.617, 14.913], [0.684, 3.207, 18.74], [6.444, 0.519, 12.474], [5.58, 9.684, 15.602], [2.368, 10.46, 17.036], [0.957, 5.321, 16.156], [7.474, 3.582, 18.656], [9.293, 9.166, 14.932], [2.253, 8.559, 16.258], [7.446, 1.919, 17.025], [4.042, 8.384, 15.725]]}, "run_times": ["melt and quench of 2 cells with the learned potential PET-MAD, 64 runs (172 atoms): 2,566 to 5,999 s each on 4 vCPUs (AMD EPYC, Intel Xeon).", "r²SCAN relaxation, 128 runs (172 atoms): 135 to 1,030 s each on 16 vCPUs (AMD EPYC, Intel Xeon).", "HSE06 single point, 4 runs (172 atoms): 442 to 1,088 s each on 16 vCPUs (AMD EPYC, Intel Xeon)."]}